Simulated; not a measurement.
{"title": "Electromigration barriers: the Cu adatom on CuAl(110)", "crystal": {"formula": "CuAl", "structure": "space group C2/m", "space group": "C2/m (12)", "r²SCAN conventional cell's edges in Å, and its angles": [11.975, 4.066, 6.854, 90.0, 124.883, 90.0]}, "face": "An ideal cut, bare and relaxed, with no search for a reconstruction or segregation. It has Al outermost. Of this plane's 8 ideal cuts it's the lowest in r²SCAN, at the exact composition. Those cuts are all between whole layers. A face with only part of its top layer wasn't among them, and can be lower.", "method": "Plane-wave PAW DFT, in a periodic slab of 72 atoms, 8.6 Å thick, with its lowest layers held, about 15 Å of vacuum and a dipole correction, at the perfect crystal's lattice at 0 K, with no spin–orbit coupling or zero-point energy. The learned potential PET-MAD proposed the starting structures, and gives none of the values. Structures and vibrations are r²SCAN's, without spin, with 0.25 eV of Gaussian smearing and k-points about 0.21 Å⁻¹ apart. Energies are single points on an interpolated mesh that is twice as fine, extrapolated from 0.15 eV of smearing to none, each with a search for lower electronic and magnetic states at 0.30 Å⁻¹. PBEsol and RPBE take those structures, scaled to their own volumes of the crystal. The smooth cutoff's middle is 450 eV in r²SCAN and 360 eV in the others. The vibrations of form 2, the saddle of hop 1, the saddle of hop 3, the saddle of hop 4 and the saddle of hop 5 were run separately, in 29 minutes on an H100, and aren't among its listed runs.", "lab_check": "This method missed its lab check. The main method differed from 11 measured barriers of a metal's own adatom, on faces of Al, Cu, Ir, Rh and W, by 22% on average (9 too high), and gave no value for 1 more. Our limit for passing is 20%. Vacancies, formation energies and compounds' faces are unchecked.", "our_tests": "In r²SCAN, on pure metals, larger slabs moved 47 defects' easiest barriers on average by 5% of their mean size (0.29 eV at most, and 8 by over 10%), their formation energies by 10% (0.22 eV, and 22), and 39 activation energies by 4% (0.28 eV, and 7). Denser k-points moved barriers and activation energies by under 1% on average, and δD's prefactor by up to twofold. Compounds' faces weren't tested so. A search can miss a lower form or route. ", "about": "As this defect travels it carries 1 Cu atom with it. A migration barrier is the highest saddle of the lowest route found on which the defect advances without end, over the lowest form that has the same atoms, which needn't lie on that route. How much it carries depends on its number too, so the activation energy adds its formation energy, with atoms taken from or given to the bulk. That is an effective energy at 300 °C, with the chemical potentials that the bulk's single defects set at the exact composition. δD is its number per area in equilibrium, with its vibrations' entropy, times its diffusion coefficient and an atom's volume, on a terrace with no steps or thermal expansion. Neither δD nor the activation energy is given where it forms for under 0.15 eV in this slab, since a face with so cheap a defect wouldn't stay as it was cut. Rates are from classical harmonic transition-state theory, with the forms in equilibrium with each other, and are poor for barriers under about 0.15 eV. All methods use r²SCAN's vibrations of all the free atoms, in which any mode under 0.9 THz counts as that, but for a saddle's unstable one. Diffusion is that of a walk on the listed hops. A hop with no prefactor of its own takes that of r²SCAN's limiting one, and a form with no vibrations of its own takes the entropy of r²SCAN's lowest. The walk's count of parallel paths can be threefold off. The temperatures stand for a working chip, an accelerated test and the hottest step in making its wiring, at zero pressure. The current's force isn't calculated here. Lengths are in Å, volumes in Å³, charges in e and moments in μB. Bader charges are rough, and are left out where the program found their basins unstable. In r²SCAN the Cu adatom on (110) rests at 0 K as Cu on Al's site and Al adatom, which is 0.15 eV lower, and its barrier counts from there.", "search": {"about": "The potential tried the extra atom's hops, alone and in exchange with a neighbour. The defect could have at most two further misplaced atoms or empty sites, within about 5 Å, and no deeper than 1.6 Å. That width left out its displaced neighbours. A second search, from another seed, went on from the first. It sought no saddle over 7 eV. r²SCAN screened the likely hops by single points, and refined the lowest routes by climbing-image elastic bands.", "on the potential": {"forms": 19, "elastic bands": 173}, "in r²SCAN": {"single points": 32, "relaxations": 7, "elastic bands": 7}}, "supercell": [[10.0351, 5.7622, 0.0], [-8.9345, 5.7622, 0.0], [0.0, 0.0, 24.0]], "top layers of the clean face, in r²SCAN": {"Al": {}, "Cu": {}}, "forms, with energies over each method's lowest": [{"form": 1, "energy, eV": {"r²SCAN": 0.0, "PBEsol": 0.0, "RPBE": 0.0}, "in r²SCAN": {"parts": [{"part": "Cu on Al's site", "site's depth under the top": 0.1, "neighbours": {"Al": "1 at 2.42, 2 at 2.44, 1 at 2.52, 1 at 2.60", "Cu": "1 at 2.59, 1 at 2.72, 1 at 2.76"}}, {"part": "Al adatom", "height over the top": 0.34, "straight beneath": "no atom", "neighbours": {"Cu": "1 at 2.49, 1 at 2.52, 1 at 2.54", "Al": "2 at 2.70, 1 at 2.79"}}], "the parts' distances from each other, from an antisite's lattice site": [2.4], "structure": {"elements, in order": "Al15Cu18Al24Cu16", "positions": [[-2.0235, 4.4222, 6.9492], [-5.118, 7.3804, 7.4096], [0.7221, 4.5763, 7.8699], [1.2535, 1.6865, 8.7025], [-3.862, 8.154, 9.8732], [4.2997, 4.4222, 6.9492], [1.2052, 7.3804, 7.4096], [7.0453, 4.5763, 7.8699], [-1.3578, 7.4487, 8.7025], [2.4612, 8.154, 9.8732], [1.6884, 10.1844, 6.9492], [-2.5067, 1.6182, 7.4096], [-5.6011, 4.5763, 7.8699], [4.9654, 7.4487, 8.7025], [-1.2507, 2.3918, 9.8732], [2.0353, 2.9115, 6.5], [-3.3369, 6.0871, 8.3192], [2.9393, 3.5149, 8.8793], [-1.3043, 4.9203, 9.2879], [-5.5479, 6.3256, 9.6964], [0.7283, 3.7534, 10.2566], [-0.576, 8.6737, 6.5], [2.9863, 6.0871, 8.3192], [0.328, 9.2771, 8.8793], [5.0189, 4.9203, 9.2879], [0.7753, 6.3256, 9.6964], [-1.883, 9.5156, 10.2566], [-4.2879, 2.9115, 6.5], [9.3095, 6.0871, 8.3192], [-3.3839, 3.5149, 8.8793], [-7.6275, 4.9203, 9.2879], [7.0985, 6.3256, 9.6964], [-5.5949, 3.7534, 10.2566], [3.0016, 5.2649, 10.7362], [2.5249, 2.4542, 11.1947], [-0.5486, 5.424, 11.6739], [-0.0188, 2.5562, 12.3945], [-4.968, 6.1216, 14.4982], [1.5515, 3.491, 15.1298], [-0.2923, 1.7816, 14.9946], [0.4322, 11.0389, 10.717], [-0.0753, 8.2157, 11.1974], [5.737, 5.4642, 11.6904], [-2.5954, 8.3224, 12.3796], [1.1792, 8.9422, 13.6729], [1.4604, 6.0738, 14.5661], [-1.214, 9.1559, 14.9678], [-2.5683, 5.2877, 15.4061], [-3.3425, 5.2481, 10.6891], [6.2411, 8.2139, 11.1759], [-6.8706, 5.4333, 11.7157], [3.6973, 8.2776, 12.3404], [-2.487, 3.1533, 13.6184], [7.7233, 6.0481, 14.5218], [-4.6488, 3.5619, 15.2334], [3.4468, 7.6819, 14.9693], [3.8261, 3.1747, 13.6978], [-4.627, 6.9186, 12.0741], [1.6746, 4.3411, 12.6559], [1.103, 11.4915, 13.1615], [1.9508, 1.4523, 13.5767], [-0.5238, 4.526, 14.1137], [1.6686, 6.8811, 12.1076], [-0.9273, 10.1645, 12.5648], [-2.5925, 5.7587, 12.9649], [-0.6164, 7.1335, 13.6249], [5.798, 4.5535, 14.0102], [8.0251, 6.9064, 12.0724], [-4.6207, 4.3194, 12.6624], [3.7054, 5.7698, 13.167], [5.6876, 7.2383, 13.5996], [-6.7865, 4.4477, 14.0457], [5.8591, 1.8792, 14.6694]]}}}, {"form": 2, "energy, eV": {"r²SCAN": 0.15, "RPBE": 0.06}, "in r²SCAN": {"parts": [{"part": "Cu adatom", "height over the top": 0.19, "straight beneath": "no atom", "neighbours": {"Cu": "1 at 2.40, 1 at 2.66", "Al": "1 at 2.42, 1 at 2.46, 1 at 2.49, 1 at 2.55"}}], "its vibrations' entropy over form 1's, in k": -0.1, "its share of these defects at 300 °C": 0.04}}, {"form": 3, "energy, eV": {"r²SCAN": 0.4, "PBEsol": 0.47, "RPBE": 0.18}, "in r²SCAN": {"parts": [{"part": "Cu adatom", "height over the top": 0.5, "straight beneath": "no atom", "neighbours": {"Al": "1 at 2.39, 2 at 2.41, 1 at 2.48", "Cu": "1 at 2.61"}}]}}, {"form": 4, "energy, eV": {"r²SCAN": 0.49, "PBEsol": 0.45, "RPBE": 0.38}, "in r²SCAN": {"parts": [{"part": "Cu on Al's site", "site's depth under the top": 0.1}, {"part": "Al adatom", "height over the top": 0.6, "straight beneath": "no atom", "neighbours": {"Cu": "1 at 2.42, 1 at 2.61", "Al": "1 at 2.66, 1 at 2.80, 1 at 2.83, 1 at 2.94"}}], "the parts' distances from each other, from an antisite's lattice site": [1.81], "other atoms far off any site, with that distance": [["Cu", 0.74]]}}, {"form": 5, "energy, eV": {"r²SCAN": 0.52, "PBEsol": 0.51, "RPBE": 0.43}, "in r²SCAN": {"parts": [{"part": "Cu adatom", "height over the top": 0.49, "straight beneath": "no atom", "neighbours": {"Al": "1 at 2.38, 1 at 2.39, 1 at 2.49, 1 at 2.61, 1 at 2.72", "Cu": "1 at 2.50"}}], "other atoms far off any site, with that distance": [["Al", 1.48]]}}, {"form": 6, "energy, eV": {"r²SCAN": 0.55, "PBEsol": 0.56, "RPBE": 0.46}, "in r²SCAN": {"parts": [{"part": "Al vacancy", "site's depth under the top": 0.1}, {"part": "Al adatom", "height over the top": 0.58, "straight beneath": "no atom", "neighbours": {"Cu": "1 at 2.35, 1 at 2.61, 1 at 2.63", "Al": "1 at 2.58, 1 at 2.69, 1 at 2.78"}}, {"part": "Cu adatom", "height over the top": 0.48, "straight beneath": "no atom", "neighbours": {"Al": "1 at 2.35, 1 at 2.41, 1 at 2.58", "Cu": "1 at 2.36, 1 at 2.55"}}], "the parts' distances from each other": [2.68, 2.32, 2.35], "other atoms far off any site, with that distance": [["Al", 0.73]]}}], "hops, with energies likewise": [{"hop": 1, "from form": 5, "to form": 3, "moves": ["Al goes 1.48 Å, from off the sites to Al's site"], "saddle, eV": {"r²SCAN": 0.55, "PBEsol": 0.57, "RPBE": 0.4}, "r²SCAN Vineyard prefactor from form 1, THz": 1.6}, {"hop": 2, "from form": 3, "to form": 1, "moves": ["Cu goes 2.51 Å, from off the sites to Al's site", "Al goes 2.47 Å, from Al's site to off the sites"], "saddle, eV": {"r²SCAN": 0.57, "PBEsol": 0.56, "RPBE": 0.38}}, {"hop": 3, "from form": 1, "to form": 6, "moves": ["Cu goes 2.53 Å, from Al's site to off the sites"], "saddle, eV": {"r²SCAN": 0.64, "PBEsol": 0.62, "RPBE": 0.54}, "r²SCAN Vineyard prefactor from form 1, THz": 5.3}, {"hop": 4, "from form": 4, "to form": 3, "moves": ["Cu goes 3.65 Å, from Al's site to off the sites", "Al goes 1.82 Å, from off the sites to Al's site"], "saddle, eV": {"r²SCAN": 0.73, "PBEsol": 0.78, "RPBE": 0.51}, "r²SCAN Vineyard prefactor from form 1, THz": 4.8}, {"hop": 5, "from form": 2, "to form": 4, "moves": ["Cu goes 1.99 Å, from off the sites to Al's site", "Al goes 1.87 Å, from Al's site to off the sites"], "saddle, eV": {"r²SCAN": 0.75, "PBEsol": 0.75, "RPBE": 0.6}, "r²SCAN Vineyard prefactor from form 1, THz": 3.9}, {"hop": 6, "from form": 6, "to form": 5, "moves": ["Cu goes 1.76 Å", "Al goes 1.68 Å"], "saddle, eV": {"r²SCAN": 0.77, "PBEsol": 0.72, "RPBE": 0.65}, "r²SCAN Vineyard prefactor from form 1, THz": 25.0}, {"hop": 7, "from form": 3, "to form": 2, "moves": ["Cu goes 2.86 Å"], "saddle, eV": {"r²SCAN": 0.78, "PBEsol": 0.78, "RPBE": 0.51}, "r²SCAN Vineyard prefactor from form 1, THz": 4.5}], "directions": {"along [1-10]": {"the hops in one period of r²SCAN's route, each in some orientation and sense": [6, 1, 2, 3], "limiting hop": {"r²SCAN": 6, "PBEsol": 6, "RPBE": 5}, "migration barrier, eV": {"r²SCAN": 0.77, "PBEsol": 0.72, "RPBE": 0.6, "spread": "0.17 eV, or 24% of their mean size"}, "each method's limiting saddle over the plain Cu adatom on (110), eV": {"r²SCAN": 0.62, "PBEsol": 0.5, "RPBE": 0.54}, "activation energy, with its formation, eV": {"r²SCAN": 1.01, "PBEsol": 0.94, "RPBE": 0.84, "spread": "0.17 eV, or 18% of their mean size"}, "rates": {"r²SCAN unstable mode, i THz": 2.0, "r²SCAN Vineyard prefactor from form 1, in the fixed cell, THz": 25.0, "prefactor in a method with another limiting hop or lowest form, from r²SCAN's vibrations of those, as used, THz": {"RPBE": 3.9}, "log10 of the passages over one such saddle each way, per second, over the number of defects in the lowest form": {"100 °C": {"r²SCAN": 3.1, "PBEsol": 3.7, "RPBE": 4.5, "spread": 1.4}, "300 °C": {"r²SCAN": 6.7, "PBEsol": 7.1, "RPBE": 7.3, "spread": 0.6}, "400 °C": {"r²SCAN": 7.7, "PBEsol": 8.0, "RPBE": 8.1, "spread": 0.4}}}, "log10 of the defect's own diffusion coefficient at 300 °C, in cm²/s": {"r²SCAN": -7.9, "PBEsol": -7.7, "RPBE": -7.0}, "log10 of δD, in cm³/s": {"100 °C": {"r²SCAN": -22.7, "PBEsol": -21.8, "RPBE": -21.0, "spread": 1.7}, "300 °C": {"r²SCAN": -18.1, "PBEsol": -17.7, "RPBE": -17.0, "spread": 1.1}, "400 °C": {"r²SCAN": -16.9, "PBEsol": -16.5, "RPBE": -15.9, "spread": 1.0}}, "limiting saddle, in r²SCAN": {"moving atoms": [{"element": "Cu", "off the straight line": 0.14, "neighbours": {"Al": "1 at 2.38, 1 at 2.41, 1 at 2.42, 1 at 2.94", "Cu": "1 at 2.40, 1 at 2.93"}}, {"element": "Al", "off the straight line": 0.08, "neighbours": {"Cu": "1 at 2.41, 1 at 2.46, 1 at 2.58, 1 at 2.98", "Al": "1 at 2.66"}}], "structure": {"elements, in order": "Al15Cu18Al24Cu16", "positions": [[-2.0235, 4.4222, 6.9492], [-5.118, 7.3804, 7.4096], [0.7221, 4.5763, 7.8699], [1.2535, 1.6865, 8.7025], [-3.862, 8.154, 9.8732], [4.2997, 4.4222, 6.9492], [1.2052, 7.3804, 7.4096], [7.0453, 4.5763, 7.8699], [-1.3578, 7.4487, 8.7025], [2.4612, 8.154, 9.8732], [1.6884, 10.1844, 6.9492], [-2.5067, 1.6182, 7.4096], [-5.6011, 4.5763, 7.8699], [4.9654, 7.4487, 8.7025], [-1.2507, 2.3918, 9.8732], [2.0353, 2.9115, 6.5], [-3.3369, 6.0871, 8.3192], [2.9393, 3.5149, 8.8793], [-1.3043, 4.9203, 9.2879], [-5.5479, 6.3256, 9.6964], [0.7283, 3.7534, 10.2566], [-0.576, 8.6737, 6.5], [2.9863, 6.0871, 8.3192], [0.328, 9.2771, 8.8793], [5.0189, 4.9203, 9.2879], [0.7753, 6.3256, 9.6964], [-1.883, 9.5156, 10.2566], [-4.2879, 2.9115, 6.5], [9.3095, 6.0871, 8.3192], [-3.3839, 3.5149, 8.8793], [-7.6275, 4.9203, 9.2879], [7.0985, 6.3256, 9.6964], [-5.5949, 3.7534, 10.2566], [3.0191, 5.2695, 10.7443], [2.5433, 2.4675, 11.1544], [-0.5732, 5.4854, 11.662], [-0.0697, 2.5522, 12.4848], [3.735, 3.1804, 13.8422], [-4.7555, 6.022, 14.515], [1.0044, 3.189, 15.029], [0.2756, 0.1953, 15.4013], [0.3626, 11.0103, 10.6798], [-0.0612, 8.2226, 11.1863], [5.7534, 5.4387, 11.7034], [-2.6371, 8.3079, 12.351], [1.2478, 8.985, 13.6833], [1.4122, 5.9691, 14.5603], [-0.932, 9.3802, 15.1862], [-2.8542, 7.7128, 14.9823], [-3.3174, 5.2616, 10.7331], [6.2238, 8.2168, 11.1873], [-6.8842, 5.3753, 11.646], [3.7045, 8.2988, 12.4376], [-2.5103, 3.2319, 13.6298], [7.8396, 6.1478, 14.4411], [-4.7744, 3.4262, 15.0963], [3.4044, 7.4997, 15.0357], [-4.6434, 6.8967, 12.0894], [1.6897, 4.3091, 12.6399], [1.1024, 11.5254, 12.9661], [2.0165, 1.4246, 13.3186], [-0.5617, 4.6461, 13.9725], [1.6973, 6.8927, 12.1301], [-0.926, 10.0827, 12.6245], [-2.6071, 5.8315, 13.1439], [-0.5875, 7.2599, 13.5824], [5.8626, 4.4714, 14.0415], [8.0034, 6.9167, 12.0515], [-4.6648, 4.3516, 12.6396], [3.7161, 5.7007, 13.1977], [5.7245, 7.1779, 13.5981], [-6.8344, 4.6358, 14.1501], [2.3642, 1.3539, 15.6896]]}}}, "across [1-10]": {"the hops in one period of r²SCAN's route, each in some orientation and sense": [7, 5, 4], "limiting hop": {"r²SCAN": 7, "PBEsol": 7, "RPBE": 5}, "migration barrier, eV": {"r²SCAN": 0.78, "PBEsol": 0.78, "RPBE": 0.6, "spread": "0.18 eV, or 26% of their mean size"}, "form 1 isn't on this route, whose barrier from its own lowest form is, in eV": {"r²SCAN": 0.63, "PBEsol": 0.57, "RPBE": 0.54}, "activation energy, with its formation, eV": {"r²SCAN": 1.02, "PBEsol": 1.0, "RPBE": 0.84, "spread": "0.18 eV, or 19% of their mean size"}, "rates": {"r²SCAN unstable mode, i THz": 1.5, "r²SCAN Vineyard prefactor from form 1, in the fixed cell, THz": 4.5, "prefactor in a method with another limiting hop or lowest form, from r²SCAN's vibrations of those, as used, THz": {"RPBE": 3.9}, "log10 of the passages over one such saddle each way, per second, over the number of defects in the lowest form": {"100 °C": {"r²SCAN": 2.2, "PBEsol": 2.1, "RPBE": 4.5, "spread": 2.4}, "300 °C": {"r²SCAN": 5.8, "PBEsol": 5.8, "RPBE": 7.3, "spread": 1.5}, "400 °C": {"r²SCAN": 6.8, "PBEsol": 6.8, "RPBE": 8.1, "spread": 1.3}}}, "log10 of the defect's own diffusion coefficient at 300 °C, in cm²/s": {"r²SCAN": -9.0, "PBEsol": -9.1, "RPBE": -7.4}, "log10 of δD, in cm³/s": {"100 °C": {"r²SCAN": -23.8, "PBEsol": -23.7, "RPBE": -21.3, "spread": 2.5}, "300 °C": {"r²SCAN": -19.1, "PBEsol": -19.1, "RPBE": -17.4, "spread": 1.7}, "400 °C": {"r²SCAN": -17.8, "PBEsol": -17.8, "RPBE": -16.4, "spread": 1.4}}, "limiting saddle, in r²SCAN": {"moving atoms": [{"element": "Cu", "off the straight line": 0.64, "neighbours": {"Al": "1 at 2.35, 1 at 2.42, 1 at 2.69", "Cu": "1 at 2.46"}}], "structure": {"elements, in order": "Al15Cu18Al24Cu16", "positions": [[-2.0235, 4.4222, 6.9492], [-5.118, 7.3804, 7.4096], [0.7221, 4.5763, 7.8699], [1.2535, 1.6865, 8.7025], [-3.862, 8.154, 9.8732], [4.2997, 4.4222, 6.9492], [1.2052, 7.3804, 7.4096], [7.0453, 4.5763, 7.8699], [-1.3578, 7.4487, 8.7025], [2.4612, 8.154, 9.8732], [1.6884, 10.1844, 6.9492], [-2.5067, 1.6182, 7.4096], [-5.6011, 4.5763, 7.8699], [4.9654, 7.4487, 8.7025], [-1.2507, 2.3918, 9.8732], [2.0353, 2.9115, 6.5], [-3.3369, 6.0871, 8.3192], [2.9393, 3.5149, 8.8793], [-1.3043, 4.9203, 9.2879], [-5.5479, 6.3256, 9.6964], [0.7283, 3.7534, 10.2566], [-0.576, 8.6737, 6.5], [2.9863, 6.0871, 8.3192], [0.328, 9.2771, 8.8793], [5.0189, 4.9203, 9.2879], [0.7753, 6.3256, 9.6964], [-1.883, 9.5156, 10.2566], [-4.2879, 2.9115, 6.5], [9.3095, 6.0871, 8.3192], [-3.3839, 3.5149, 8.8793], [-7.6275, 4.9203, 9.2879], [7.0985, 6.3256, 9.6964], [-5.5949, 3.7534, 10.2566], [3.0211, 5.2431, 10.7354], [2.492, 2.4046, 11.1302], [-0.5681, 5.4435, 11.7262], [-0.0123, 2.5165, 12.3288], [3.834, 3.2326, 13.349], [-4.9606, 6.0942, 14.5172], [1.7438, 3.4854, 15.2142], [-0.2374, 1.8922, 14.9464], [0.4036, 11.0228, 10.7234], [-0.0747, 8.2079, 11.1857], [5.7469, 5.444, 11.6804], [-2.5709, 8.2684, 12.3718], [1.2122, 8.9464, 13.6126], [1.4342, 6.0562, 14.5374], [-1.0268, 9.2786, 15.0767], [-3.0379, 7.7191, 15.0126], [-3.2834, 5.2645, 10.7347], [6.2492, 8.214, 11.1768], [-6.8983, 5.431, 11.689], [3.728, 8.2918, 12.3685], [-2.4688, 3.1944, 13.6348], [7.7807, 6.0955, 14.5295], [-4.7279, 3.5259, 15.0597], [3.4058, 7.6296, 14.9738], [-4.6227, 6.8896, 12.0774], [1.6849, 4.3262, 12.6189], [1.1022, 11.513, 13.1529], [1.9724, 1.4579, 13.5229], [-0.4153, 4.4434, 14.065], [1.7017, 6.8935, 12.0881], [-0.9312, 10.1212, 12.6034], [-2.6122, 5.7597, 13.2084], [-0.6281, 7.1876, 13.6444], [5.8638, 4.5311, 14.0151], [8.0058, 6.8894, 12.0857], [-4.6255, 4.3574, 12.601], [3.7229, 5.7817, 13.1639], [5.7271, 7.2069, 13.5878], [-6.8141, 4.4837, 14.0116], [4.1026, 3.8775, 15.5962]]}}}}, "for reference, copper's adatom on (111), calculated alike": {"migration barrier, eV": {"r²SCAN": 0.05, "PBEsol": 0.05, "RPBE": 0.05}, "activation energy, with its formation, eV": {"r²SCAN": 0.94, "PBEsol": 0.99, "RPBE": 0.75}}, "doubts": ["In r²SCAN the Cu vacancy on (110) forms for under 0.15 eV, so in equilibrium this face wouldn't stay as it was cut.", "Some of these results are doubtful; see the notes after them."], "notes_on_the_results": {"doubts": ["In r²SCAN the Al adatom on (110) forms for under 0.15 eV, so in equilibrium this face wouldn't stay as it was cut."]}, "run_times": ["r²SCAN relaxation of the crystal, and its stresses in each functional, in the DFT code (10 atoms): 344 s on 16 vCPUs (AMD EPYC).", "r²SCAN relaxation of the clean face in the DFT code (24 atoms): 620 s on 16 vCPUs (Intel Xeon).", "r²SCAN relaxation, 9 runs (72 to 73 atoms): 9 to 20 s each on one H100.", "r²SCAN single point, with a search for lower electronic states, in the DFT code, 14 runs (72 to 73 atoms): 19 to 30 s each on one H100.", "PBEsol single point, with a search for lower electronic states, in the DFT code, 14 runs (72 to 73 atoms): 13 to 19 s each on one H100.", "RPBE single point, with a search for lower electronic states, in the DFT code, 14 runs (72 to 73 atoms): 13 to 24 s each on one H100.", "r²SCAN vibrations in the DFT code (72 atoms): 115 s on one H100.", "search for forms and paths on a learned potential (73 atoms): 1,207 s on 16 vCPUs (AMD EPYC).", "r²SCAN single points on proposed structures in the DFT code, 4 runs (73 atoms): 10 to 26 s each on one H100.", "r²SCAN single points on proposed structures in the DFT code, 3 runs (73 atoms): 126 to 283 s each on 16 vCPUs (AMD EPYC, Intel Xeon).", "r²SCAN climbing-image elastic band in the DFT code, 7 runs (73 atoms): 19 to 26 s each on one H100.", "r²SCAN vibrations, for some of the atoms, in the DFT code, 9 runs (73 atoms): 96 to 128 s each on one H100.", "search for forms and paths on a learned potential (73 atoms): 943 s on 32 vCPUs (AMD EPYC)."]}